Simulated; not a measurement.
{"formula": "CaBi2", "space_group": "Cmcm", "property": "sound speeds, the Debye temperature, and rough estimates of the thermal conductivity", "method": {"name": "Christoffel's equation for sound, starting from the crystal as relaxed in rev-vdW-DF2", "program": "VASP 6.6.1", "run_in": "rev-vdW-DF2", "by_quantity": ["Debye temperature, longitudinal speed of sound, transverse speed of sound: rev-vdW-DF2, from the elastic constants"], "in_general": "The elastic constants, from strained cells in the ground state's own method, give the speeds and the Debye temperature. Cahill's model gives the conductivity of a glass, and Slack's formula a rough one for the crystal, with no scattering calculated and the anharmonicity guessed from Poisson's ratio. In our test on 51 measured crystals, with r²SCAN's elastic constants, Slack's was typically off by a factor of 2.6, either way. The ground state's own program gives the stresses. Our own scripts fit the elastic constants to them, and apply the published formulas."}, "values": {"longitudinal_sound_speed_of_a_polycrystal_in_km/s": 2.85, "shear_sound_speed_of_a_polycrystal_in_km/s": 1.54, "Debye_mean_of_the_sound_speeds_in_km/s": 1.7, "highest_sound_speed_in_any_direction_in_km/s": 3.26, "lowest_sound_speed_in_any_direction_in_km/s": 1.25, "acoustic_impedance_of_a_polycrystal_in_MRayl": 23.6, "Debye_temperature_from_the_elastic_constants_in_K": 162, "least_lattice_thermal_conductivity_at_300_K_by_Cahill's_model_in_W/(m_K)": 0.33, "lattice_thermal_conductivity_at_300_K_by_Slack's_formula_in_W/(m_K)": null}, "structure": {"cell": {"a": 4.743, "b": 17.06, "c": 4.544}, "sites": [["Ca", "4c", 0, 0.0988, 0.25], ["Bi", "4c", 0, 0.4344, 0.25], ["Bi", "4c", 0, 0.7418, 0.25]], "relaxed_in": "rev-vdW-DF2", "starting_structure": "a measured one from the Crystallography Open Database"}, "notes_on_the_results": {"notes": ["Sound, from the elastic constants by VASP's rev-vdW-DF2: in a polycrystal 2.85 km/s lengthwise and 1.54 in shear, from a bulk modulus of 41.3 GPa, a shear modulus of 19.5 GPa and a density of 8.28 g/cm³. Its acoustic impedance is 23.6 MRayl.", "The three waves' speeds in km/s are 2.94, 1.95 and 1.37 along a; 2.66, 1.58 and 1.37 along b; 2.87, 1.95 and 1.58 along c. Over all directions they range from 1.25 to 3.26.", "Debye temperature: 162 K, from a mean speed of 1.70 km/s, which is over the single crystal's directions and weights the slowest waves most.", "Cahill's model gives 0.33 W/(m K) at 300 K for the conductivity that its lattice would have as a glass, which is roughly the least that it could have.", "In rev-vdW-DF2 it is a metal, whose electrons carry and scatter heat, so Slack's estimate is left out."]}, "run_times": {"this_calculation": ["The learned potential PET-OMat, finite-difference Hessian to precondition DFT's relaxation, 6 runs (6 atoms): 7 to 10 s each on 4 vCPUs (Intel Xeon), summing to 52 s.", "VASP, rev-vdW-DF2 relaxation in a fixed cell for the elastic constants, 6 runs (6 atoms, 2,940 k-points): from 48 min (3 steps) to 66 min (4 steps) on 16 vCPUs, summing to 5.9 h.", "Together these used 95 vCPU-hours."]}}